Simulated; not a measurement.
{"formula": "C9H12N2O2S", "space_group": "P2_1", "property": "relaxed structure and formation energy", "method": {"name": "r²SCAN+rVV10", "program": "dft", "known_error": "On molecular and organic crystals with hydrogen in our tests, none with a Hubbard U, it put 14 formation energies 0.1 eV per atom below their measured enthalpies, and made volumes 5% too small, on average. Its competing phases and elements may have used any of our builds. Put on one zero, their energies agreed within 0.13 meV per atom in nine of ten, but about one magnetic run in fifty ended in another state."}, "notes": ["The hull is built from a list of measured and predicted phases of these elements, in the same method. Most of those were relaxed by a learned potential and then loosely by DFT, which in a few left the potential's cell as it was.", "The formation energy leaves out zero-point energy, which matters with so much hydrogen, and in our tests those of compounds rich in N–H bonds lay 0.06 to 0.19 eV per atom below their measured enthalpies.", "The cohesive energy is relative to free atoms, and not to free molecules.", "An organic compound can lie far above the hull and still keep, since its bonds change only over high barriers.", "The groups are judged by their atoms' distances, and leave out bonds to metals.", "A label such as C1 counts that element's sites, in the structure's order.", "The formation energy is relative to graphite, H₂ molecules, O₂ molecules, N₂ molecules and orthorhombic S₈.", "Our list of phases has no other structure of this formula, so none was compared.", "In a crystal of molecules, the gap in r²SCAN+rVV10 was typically 35 to 45% narrower than by G₀W₀ in our tests."], "values": {"formation_energy_eV_per_atom": -0.21, "energy_above_hull_meV_per_atom": 195, "cohesive_energy_eV_per_atom": 4.66, "band_gap_eV": 4.38, "gap_is_direct": false, "least_direct_gap_eV": 4.53, "density_g_per_cm3": 1.49, "volume_Å3_per_atom": 9.09, "magnetic_order": "none", "covalent_groups_of_non_metals_per_formula_unit": {"C9H12N2O2S": 1}, "dimensions_of_bonding": 0, "is_polar": true, "nearest_neighbours_Å": {"H–N": 1.02, "C–H": 1.08, "C–C": 1.39, "O–S": 1.44, "C–N": 1.47}, "neighbours": {"C1, C2, C3 and C6": "1 H at 1.08 Å and 2 C at 1.39 to 1.40 Å (C–C–C 119 to 121°)", "C4 and C7": "3 C at 1.40 to 1.51 Å", "C5 and C9": "2 H at 1.09 to 1.10 Å (107 to 108° apart), 1 N at 1.47 Å and 1 C at 1.50 to 1.52 Å (N–C–C 108 to 110°)", "C8": "2 H at 1.09 and 1.10 Å (106° apart) and 2 C at 1.51 and 1.52 Å (C–C–C 112°)", "H1, H2, H3, H4, H5, H7, H8, H9, H10 and H11": "1 C at 1.08 to 1.10 Å", "H6 and H12": "1 N at 1.02 Å, facing 1 O at 1.87 to 1.90 Å (N–H···O 172 to 174°)", "O1 and O2": "1 S at 1.44 Å", "N1": "2 H at 1.02 Å (114° apart) and 1 S at 1.62 Å", "N2": "2 C at 1.47 Å (111° apart) and 1 S at 1.65 Å", "S": "2 O at 1.44 Å (120° apart) and 2 N at 1.62 and 1.65 Å"}, "lowest_mixture_of_other_formulas": [{"formula": "(NH4)2S", "space_group": "Fm-3m", "share_of_atoms": 0.423, "formation_energy_eV_per_atom": -0.377, "structure_is_from": "OQMD"}, {"formula": "C", "share_of_atoms": 0.346}, {"formula": "H2O", "space_group": "R-3", "share_of_atoms": 0.231, "formation_energy_eV_per_atom": -1.067, "structure_is_from": "the Materials Project"}], "energy_above_that_mixture_meV_per_atom": 195}, "structure": {"cell": {"a": 5.195, "b": 9.31, "c": 9.935, "beta": 100.26}, "sites": [["C", "2a", 0.0198, 0.0066, 0.0431], ["C", "2a", 0.0526, 0.0569, 0.1764], ["C", "2a", 0.1205, 0.6591, 0.7893], ["C", "2a", 0.1813, 0.5586, 0.0572], ["C", "2a", 0.2071, 0.5, 0.2], ["C", "2a", 0.3206, 0.7111, 0.8887], ["C", "2a", 0.3516, 0.6636, 0.0241], ["C", "2a", 0.4372, 0.226, 0.8683], ["C", "2a", 0.4707, 0.1849, 0.7242], ["H", "2a", 0.0952, 0.7004, 0.6857], ["H", "2a", 0.0562, 0.5465, 0.2524], ["H", "2a", 0.1508, 0.9258, 0.0149], ["H", "2a", 0.2111, 0.017, 0.2531], ["H", "2a", 0.1763, 0.3842, 0.1963], ["H", "2a", 0.1837, 0.4915, 0.516], ["H", "2a", 0.2461, 0.1899, 0.8868], ["H", "2a", 0.2933, 0.2068, 0.6506], ["H", "2a", 0.369, 0.7465, 0.3069], ["H", "2a", 0.4525, 0.7922, 0.8619], ["H", "2a", 0.4352, 0.3433, 0.8764], ["H", "2a", 0.4275, 0.6144, 0.5658], ["O", "2a", 0.1878, 0.9777, 0.523], ["O", "2a", 0.4532, 0.3022, 0.3996], ["N", "2a", 0.3798, 0.5108, 0.5379], ["N", "2a", 0.4694, 0.5303, 0.2772], ["S", "2a", 0.4592, 0.9479, 0.5742]], "relaxed_in": "r²SCAN+rVV10", "before_relaxation": {"source": "a measured one from the Crystallography Open Database", "space_group": "P2_1", "cell": {"a": 5.275, "b": 9.541, "c": 10.229, "beta": 101.8}, "sites": [["C", "2a", 0.0028, 0, 0.0374], ["C", "2a", 0.0432, 0.0469, 0.1677], ["C", "2a", 0.1146, 0.6479, 0.7979], ["C", "2a", 0.1947, 0.5547, 0.0601], ["C", "2a", 0.2282, 0.4995, 0.2008], ["C", "2a", 0.3113, 0.7024, 0.8932], ["C", "2a", 0.3522, 0.6577, 0.0263], ["C", "2a", 0.4333, 0.2215, 0.8695], ["C", "2a", 0.4592, 0.1854, 0.7281], ["H", "2a", 0.0888, 0.6796, 0.7102], ["H", "2a", 0.0985, 0.5409, 0.2439], ["H", "2a", 0.1098, 0.9306, 0.0146], ["H", "2a", 0.1773, 0.0099, 0.2317], ["H", "2a", 0.2038, 0.3987, 0.1987], ["H", "2a", 0.2355, 0.4893, 0.5109], ["H", "2a", 0.2675, 0.1879, 0.8838], ["H", "2a", 0.3007, 0.2089, 0.6655], ["H", "2a", 0.3998, 0.7384, 0.2956], ["H", "2a", 0.4195, 0.7703, 0.8689], ["H", "2a", 0.4364, 0.3226, 0.88], ["H", "2a", 0.4478, 0.6093, 0.554], ["O", "2a", 0.1702, 0.9962, 0.5236], ["O", "2a", 0.4929, 0.3156, 0.4033], ["N", "2a", 0.4032, 0.5204, 0.5281], ["N", "2a", 0.4887, 0.5336, 0.2776], ["S", "2a", 0.4335, 0.9594, 0.5756]]}}, "measured": ["Measured at an unlisted temperature: a = 5.275 Å, b = 9.541 Å, c = 10.229 Å and β = 101.80° (Acta Crystallographica E, 2008; COD 2217480). The relaxed volume is 6.2% smaller. In the measured cell, the relaxed fractional coordinates put every atom but H within 0.24 Å of its measured place, and every H within 0.33 Å. A measured place of H is often rough, above all where it was found with X-rays, which hardly see H and put it too near the atom that it is bonded to."], "notes_on_the_results": {"notes": ["DFT reaches this structure both by itself and after a learned potential has taken the relaxation's first steps. No distortion of lower symmetry was looked for, except any that an order of spins or orbitals brings, so the crystal may be unstable against one.", "Its volume ends 6% smaller than in the measured structure from which it began. The calculation leaves out thermal and zero-point expansion.", "The strongest bonds, judged by their lengths, form separate C₉H₁₂O₂N₂S groups, and the shortest contact between those is H–O at 1.87 Å. Between atoms other than H it is O–N at 2.88 Å.", "No moments survive from a start with parallel spins.", "The band gap is indirect, from a point near k = (0.51, 0, −0.29) to Γ. The least direct gap lies at a point near k = (0.09, 0, 0.42). Here k is in the reciprocal axes of the conventional cell."]}, "run_times": {"relaxation_and_ground_state": ["The learned potential PET-MAD, first guess at the structure, which DFT may not use (52 atoms): 52 s on 4 vCPUs (AMD EPYC).", "r²SCAN+rVV10 single point, 2 runs (52 atoms, 20 k-points, spin-polarised): 29 to 50 s each on 16 vCPUs (Intel Xeon).", "r²SCAN+rVV10 relaxation, 4 runs (52 atoms): from 19 s (16 k-points, 6 steps) to 50 s (20 k-points, 14 steps) on 16 vCPUs (Intel Xeon), summing to 2.5 min.", "r²SCAN+rVV10 single point with band energies, 3 runs (52 atoms, 20 k-points): from 22 s (bands at 25 k-points) to 92 s (bands at 81 k-points) on 16 vCPUs (Intel Xeon), summing to 2.3 min.", "Together these used 1.7 vCPU-hours."]}}